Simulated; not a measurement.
{"formula": "C13H10ClN3OS", "space_group": "P-1", "property": "electric field gradients and quadrupole couplings", "method": {"name": "r²SCAN+rVV10", "program": "dft", "known_error": "In our tests on 74 crystals, 83 quadrupole couplings of various elements lay typically 10% from the measured ones, and within 25% four times in five, though small ones can be far off."}, "notes": ["The gradients are for atoms at rest. Vzz is the tensor's principal value of largest size. A coupling is the size of eQVzz/h, for the isotope's tabulated quadrupole moment Q (Stone, IAEA, INDC(NDS)-0833, 2021). A site's number counts its element's sites in the structure's order.", "Our tests had no ²H, and no ¹⁴N in a molecule. Where water or a CH₃, NH₃ or NH₄ group turns, a measured coupling is an average, and can be far smaller.", "The remaining notes are on the crystal's structure and ground state.", "In a crystal of molecules, the gap in r²SCAN+rVV10 was typically 35 to 45% narrower than by G₀W₀ in our tests."], "caution": "Some of these results are doubtful; see the notes after them.", "structure": {"cell": {"a": 8.338, "b": 9.191, "c": 10.166, "alpha": 97.98, "beta": 112.2, "gamma": 113.33}, "sites": [["C", "2i", 0.0036, 0.0705, 0.3585], ["C", "2i", 0.0455, 0.2021, 0.7767], ["C", "2i", 0.0777, 0.7233, 0.2025], ["C", "2i", 0.1338, 0.635, 0.295], ["C", "2i", 0.1396, 0.7415, 0.0935], ["C", "2i", 0.2458, 0.7533, 0.7224], ["C", "2i", 0.2493, 0.5664, 0.2779], ["C", "2i", 0.2535, 0.6722, 0.0745], ["C", "2i", 0.2901, 0.9017, 0.6887], ["C", "2i", 0.3081, 0.5843, 0.1673], ["C", "2i", 0.3549, 0.6738, 0.7171], ["C", "2i", 0.4395, 0.963, 0.6485], ["C", "2i", 0.5037, 0.7451, 0.6778], ["H", "2i", 0.0883, 0.6224, 0.3817], ["H", "2i", 0.1294, 0.7038, 0.7534], ["H", "2i", 0.2198, 0.0192, 0.3519], ["H", "2i", 0.2764, 0.1215, 0.7595], ["H", "2i", 0.2921, 0.4989, 0.3512], ["H", "2i", 0.3003, 0.688, -0.0108], ["H", "2i", 0.3262, 0.5591, 0.7442], ["H", "2i", 0.397, 0.5304, 0.1521], ["H", "2i", 0.4059, 0.3116, 0.3275], ["H", "2i", 0.4753, 0.0774, 0.6198], ["O", "2i", 0.2269, 0.2844, 0.8356], ["N", "2i", 0.0673, 0.9626, 0.3169], ["N", "2i", 0.1941, 0.9945, 0.7018], ["N", "2i", 0.4553, 0.1138, 0.3563], ["S", "2i", 0.1717, 0.2652, 0.4798], ["Cl", "2i", 0.0774, 0.8579, 0.9827]], "relaxed_in": "r²SCAN+rVV10", "starting_structure": "a measured one from the Crystallography Open Database"}, "values": {"sites": {"C1": {"Vzz_1e21_V_per_m2": 2.38, "asymmetry": 0.92}, "C2": {"Vzz_1e21_V_per_m2": 3.45, "asymmetry": 0.57}, "C3": {"Vzz_1e21_V_per_m2": 1.6, "asymmetry": 0.72}, "C4": {"Vzz_1e21_V_per_m2": 2.85, "asymmetry": 0.25}, "C5": {"Vzz_1e21_V_per_m2": -3.28, "asymmetry": 0.79}, "C6": {"Vzz_1e21_V_per_m2": 3.64, "asymmetry": 0.15}, "C7": {"Vzz_1e21_V_per_m2": 3.08, "asymmetry": 0.06}, "C8": {"Vzz_1e21_V_per_m2": 2.49, "asymmetry": 0.32}, "C9": {"Vzz_1e21_V_per_m2": -2.89, "asymmetry": 0.09}, "C10": {"Vzz_1e21_V_per_m2": 3.19, "asymmetry": 0.1}, "C11": {"Vzz_1e21_V_per_m2": 2.99, "asymmetry": 0.03}, "C12": {"Vzz_1e21_V_per_m2": 2.64, "asymmetry": 0.66}, "C13": {"Vzz_1e21_V_per_m2": 3.0, "asymmetry": 0.69}, "H1": {"Vzz_1e21_V_per_m2": 2.79, "asymmetry": 0.06, "isotope": "2H", "quadrupole_coupling_size_MHz": 0.193, "highest_NQR_line_MHz": 0.147}, "H2": {"Vzz_1e21_V_per_m2": 2.84, "asymmetry": 0.05, "isotope": "2H", "quadrupole_coupling_size_MHz": 0.196, "highest_NQR_line_MHz": 0.15}, "H3": {"Vzz_1e21_V_per_m2": 2.18, "asymmetry": 0.25, "isotope": "2H", "quadrupole_coupling_size_MHz": 0.15, "highest_NQR_line_MHz": 0.122}, "H4": {"Vzz_1e21_V_per_m2": 3.02, "asymmetry": 0.21, "isotope": "2H", "quadrupole_coupling_size_MHz": 0.208, "highest_NQR_line_MHz": 0.167}, "H5": {"Vzz_1e21_V_per_m2": 2.85, "asymmetry": 0.07, "isotope": "2H", "quadrupole_coupling_size_MHz": 0.197, "highest_NQR_line_MHz": 0.151}, "H6": {"Vzz_1e21_V_per_m2": 2.9, "asymmetry": 0.06, "isotope": "2H", "quadrupole_coupling_size_MHz": 0.2, "highest_NQR_line_MHz": 0.153}, "H7": {"Vzz_1e21_V_per_m2": 2.81, "asymmetry": 0.07, "isotope": "2H", "quadrupole_coupling_size_MHz": 0.194, "highest_NQR_line_MHz": 0.149}, "H8": {"Vzz_1e21_V_per_m2": 2.86, "asymmetry": 0.06, "isotope": "2H", "quadrupole_coupling_size_MHz": 0.198, "highest_NQR_line_MHz": 0.151}, "H9": {"Vzz_1e21_V_per_m2": 2.8, "asymmetry": 0.07, "isotope": "2H", "quadrupole_coupling_size_MHz": 0.193, "highest_NQR_line_MHz": 0.149}, "H10": {"Vzz_1e21_V_per_m2": 2.72, "asymmetry": 0.08, "isotope": "2H", "quadrupole_coupling_size_MHz": 0.188, "highest_NQR_line_MHz": 0.145}, "O": {"Vzz_1e21_V_per_m2": -15.2, "asymmetry": 0.08, "isotope": "17O", "quadrupole_coupling_size_MHz": 9.43, "highest_NQR_line_MHz": 2.82}, "N1": {"Vzz_1e21_V_per_m2": -5.38, "asymmetry": 0.88, "isotope": "14N", "quadrupole_coupling_size_MHz": 2.66, "highest_NQR_line_MHz": 2.58}, "N2": {"Vzz_1e21_V_per_m2": -7.43, "asymmetry": 0.43, "isotope": "14N", "quadrupole_coupling_size_MHz": 3.67, "highest_NQR_line_MHz": 3.15}, "N3": {"Vzz_1e21_V_per_m2": -8.77, "asymmetry": 0.24, "isotope": "14N", "quadrupole_coupling_size_MHz": 4.33, "highest_NQR_line_MHz": 3.52}, "S": {"Vzz_1e21_V_per_m2": 20.0, "asymmetry": 0.92, "isotope": "33S", "quadrupole_coupling_size_MHz": 33.6, "highest_NQR_line_MHz": 19.0}, "Cl": {"Vzz_1e21_V_per_m2": 35.0, "asymmetry": 0.1, "Vzz_axis": "towards a neighbouring C", "isotope": "35Cl", "quadrupole_coupling_size_MHz": 69.2, "highest_NQR_line_MHz": 34.7}}}, "ground_state": {"method": "r²SCAN+rVV10", "program": "dft", "energy_above_hull_meV_per_atom": 263, "magnetic_order": "none"}, "notes_on_the_results": {"notes": ["By Löwdin's projections, Cl's p orbital along the axis of Vzz holds 1.28 electrons, and the two across it 1.94 each on average. These counts move charge from anions to cations, so they compare only between sites with like neighbours, and to about 0.03 electron. In our tests such counts followed large changes of a gradient, but not always those of about 10%.", "Where the asymmetry is near 1, Vzz's sign and axis say little.", "The remaining notes are on the crystal's structure and ground state.", "Its volume ends 7% smaller than in the measured structure from which it began. The calculation leaves out thermal and zero-point expansion."]}, "run_times": {"this_property": ["r²SCAN+rVV10 single point with electric field gradients (58 atoms, 80 k-points): 25 s on 16 vCPUs (AMD EPYC).", "r²SCAN+rVV10 single point (58 atoms, 80 k-points): 46 s on 16 vCPUs (AMD EPYC).", "Together these used 19 vCPU-minutes."]}}